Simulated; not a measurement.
{"film": "amorphous In–Ga oxide (In:Ga = 2:1)", "defect": "one added H", "series": "Added H atoms in amorphous In–Ga oxide (In:Ga = 2:1), from site to site", "method": "Plane-wave PAW DFT in our DFT code, at the one k-point (¼, ¼, ¼) and at the film's own fixed lattice. r²SCAN found the structures, with the middle of a smooth cutoff at 330 eV in the searches and then at 540 eV. HSE06, DD-PBE0 and HISS are single points at those structures, at 510 eV. DD-PBE0 has 1/ε∞ = 0.259 of exact exchange, by the film's calculated ε∞, and HISS is a double range-separated hybrid. An even number of electrons was relaxed without spin, and then tested for a lower magnetic state in r²SCAN, but in the hybrids only at saddles with a narrow gap. \"HSE06, relaxed\" is no single point, but has each structure converged again in HSE06. At each charge DFT relaxed starting structures about the site, and for a full shell that stayed there a learned potential proposed more. The lowest form at the site was taken, which needn't be the lowest in the cell. Where hops were searched, it then settled, step by step, into any lower minimum that it reaches with its electrons kept, either over less than 0.2 eV or, if that minimum is no hop away, by a way no higher than its lowest hop. Values are for the settled form unless they say otherwise. H was searched throughout one sphere, of radius 3.5 Å about an O, so its forms lie at different places. At +1 it's a hydroxyl. At −1 it was searched as H⁻ on metal, and separately as a hydroxyl beside two electrons that metals trap within 4.2 Å of the H, and a level takes the lower of those in each method unless it says otherwise. That second search mostly began by drawing two metals together as the O between them made way. It had no learned potential, hops or settling, so how fast its form arises is unknown, and charge 0 wasn't started from it. A formation energy has the Fermi level at the conduction edge, counts O from ½O₂ and H from ½H₂ at rest, and has Kumagai and Oba's correction for a charge's images. A level (q/q′) is the Fermi level at which those charges tie. Levels are counted from the same method's conduction edge in the perfect cell, with its atoms at rest, so a negative one is in the gap and a positive one in the band. That edge is at Γ, from a 2×2×2 mesh. Electrons that spread over more than a quarter of the atoms are the band's, and give no value. Atoms' shares and charges, lengths and harmonic wavenumbers are r²SCAN's. A free energy adds the ideal gas and three modes for each atom that comes or goes, and no other change in the film's vibrations or edges. To see whether the glass itself had relaxed, each full shell's form was undone, with any missing O put back in the best of up to 25 holes. A form one hop away wasn't, and may include such a gain. It's the end of one of the lowest few hops, and others may end lower. In, Ga and Zn count as bonded to O within 2.65, 2.35 and 2.5 Å, and to H within 2.45, 2.2 and 2.25. A bond to O is broken or made if it passes that by 0.15 Å on both sides. Coordinates are in Å from the O, the vacant site, the H or the middle of two H.", "film's_making": "The film is modelled by 8 cubic, periodic and stoichiometric cells of 180 atoms, with no surface and no hydrogen of their own. A learned potential cooled each from a melt, at 10 K/ps from 1,900 to 700 K, at no pressure. r²SCAN relaxed the cells to zero pressure, though a cube keeps a shear stress of about 1 GPa, and aged them: it put a vacancy (neutral, and +2) or a proton at each O, or a hydride beside each metal atom, relaxed, undid that and relaxed again, and kept any form that was over 0.04 eV lower with no O–O or metal–metal bond. A wider search can still find lower ones. A sputtered or ALD film isn't made so, and its structure may differ.", "known_errors": "At 34 sites r²SCAN's search was repeated with twice the effort and another seed. Of their 60 forms, 49 kept their energy within 0.05 eV. Seven came out lower, by up to 0.4 eV (about 30% of r²SCAN's gap), and four higher, by up to 0.75. Forms in five compositions were relaxed again in cells eight times as large, in r²SCAN at the lower cutoff and with no new search. Some bare vacancies then gave their electrons to the band, and fell by 0.4 to 1.5 eV (30% of r²SCAN's gap or more), so the small cell can hold forms that a film wouldn't. They were all three neutral ones whose filled level lay within 0.3 eV of the conduction edge, three of 13 from there to 0.7, and seven of nine at +1 within 0.6, but none of 13 deeper forms. With electrons kept at the defect, 39 levels moved by 0.05 eV (root mean square; 4% of that gap), and 81 formation energies by 0.06, but 20 others, in which more than five atoms move over 0.5 Å, by 0.18 (15%). At the same structures, 16 r²SCAN levels differed in VASP by 0.04 eV, and 40 formation energies by 0.07 (root mean squares; 3 and 5% of the gap). From each method's conduction edge, 29 levels lay on average 0.57 eV higher in r²SCAN than in the RPA with G₀W₀'s edge, and 0.40 higher in HSE06 (19 and 14% of G₀W₀'s gap). DD-PBE0's and HISS's differed from the RPA's by 2 and 5% of it (root mean squares), though their gaps are 17% wider. Those tests were made before the hydroxyl was searched at −1. With about twice the starts its energy stayed within 0.05 eV at 17 of 24 sites, fell at six, by up to 0.3 eV (about 25% of r²SCAN's gap), and rose at one, by 0.4. A site then also starts from the whole cell's other minima, which lowered about one in eight, by a median of 0.3 eV and up to 1.2. Others may be missed by as much. In cells eight times as large, 20 forms with two electrons trapped beside one H were relaxed again too. Five of the nine whose filled level lay over r²SCAN's conduction edge or within 0.3 eV of it gave them to the band, but none of 11 deeper ones. With their electrons kept, their levels moved by 0.05 eV (root mean square; 3% of r²SCAN's gap). With the hydroxyl, 13 r²SCAN levels differed in VASP by 0.02 eV (2% of the gap), and 11 lay on average 0.57 eV over the RPA's, HSE06's 0.36 over, DD-PBE0's 0.04 under and HISS's 0.06 over (19, 12, 1 and 2% of G₀W₀'s gap). The correction for images puts its whole charge at the H, which by a model of two point charges lowers its level by about 0.02 eV.", "lab_check": "We found no measured thermodynamic level or formation energy of this defect in an amorphous film, so those and their trends with composition are unchecked. r²SCAN and HSE06 make H a shallow donor in crystalline ZnO, In₂O₃ and β-Ga₂O₃, as H or muonium is observed to be, while DD-PBE0 and HISS put its (+1/−1) level 0.3 eV under β-Ga₂O₃'s conduction edge. In dense amorphous InGaZnO₄ each method makes the lowest H⁺ stabler than the lowest H⁻ up to the conduction edge, in all eight cells, and in HSE06 no neutral atom was stable at any of 58 sites, as measured carriers and muons imply. A hydroxyl beside two trapped electrons, which was searched after that check, is stabler than the cell's lowest H⁺ at the edge in one of them in DD-PBE0 and HISS, and in none in r²SCAN or HSE06. With no bar set, H⁻'s filled level there (at the 50 or so sites where it stood out from the valence band) was on average 27% shallower in HSE06 than a measured state that grows with H but may be OH's, and 3 to 6% deeper in HISS and DD-PBE0. Five of hydrogen's harmonic wavenumbers in crystalline ZnO and In₂O₃ were 5.3% from measured ones in r²SCAN (root mean square, with the stretches' anharmonicity taken out), which just misses our bar of 5%. HSE06's gap of amorphous InGaZnO₄ is 21% under measured ones, and DD-PBE0's and HISS's are 8 to 9% over.", "cell": {"atoms": "In48 Ga24 O108", "side_Å": 13.28, "film's_density_g/cm³": 6.44}, "site": "cell 6, site 78, an O that was chosen at random, apart from its cell's others", "cell's_gap_eV": {"r²SCAN": 1.55, "HSE06": 2.56, "DD-PBE0": 3.34, "HISS": 3.52, "HSE06, relaxed": 2.62}, "calculated_static_permittivity_in_the_correction": 14.8, "charges": [{"charge": "+1", "starting_structures": "60, of which 18 went to another place or bonding", "hydrogen_is": "a hydroxyl", "hydrogen": [{"nearest_O_Å": 0.973, "next_O_Å": 2.0, "between_those_O_Å": 2.9, "nearest_O's_metals": "In at 2.26 Å (6 O), In at 2.32 Å (6 O)", "Bader_charge_e": 0.57}], "from_the_chosen_site_Å": 3.24, "film's_change": {"furthest_move": "O by 0.42 Å", "bonds_broken": "1 Ga–O"}, "atoms_within_3.5_Å_xyz": "H 0.00 0.00 0.00; O -0.93 0.16 -0.23; O 1.58 0.13 1.22; O 1.66 0.66 -1.56; In 0.45 2.39 -0.74; Ga 1.27 -1.77 1.33; In -1.97 -0.72 1.57; O -0.51 -2.34 1.41; Ga 0.72 1.35 2.37; In 1.21 -1.35 -2.19; In -1.97 -1.15 -1.83; O 0.01 2.63 1.31; O 2.02 -2.16 -0.31; O -0.65 0.26 2.97; O -0.60 -2.76 -1.65; O -0.61 -0.46 -3.25; In 3.30 0.83 -0.01", "H's_wavenumbers_cm⁻¹": [3559, 925, 713], "formation_energy_eV": {"r²SCAN": -0.75, "HSE06": -0.67, "DD-PBE0": -0.35, "HISS": -0.45, "HSE06, relaxed": -0.66}, "of_which_the_images'_correction_in_r²SCAN_eV": 0.09, "to_add_for_a_free_energy_eV": {"for its H, against 0.05 bar of H₂": {"100 °C": 0.44, "250 °C": 0.56}}}, {"charge": "0", "searched_without": "any start from the hydroxyl beside trapped electrons, which with one electron may be a form too, and the lowest", "starting_structures": "2, of which 1 trapped their charge elsewhere in the film and 1 gave electrons to the conduction band", "no_form": "r²SCAN found none here, and the hybrids weren't tried."}, {"charge": "−1", "searched_as": "H⁻ on metal", "starting_structures": "45, of which 15 gave electrons to the conduction band and 4 went to another place or bonding", "hydrogen_is": "H on metal", "hydrogen": [{"nearest_O_Å": 2.594, "its_metals": "Ga at 1.53 Å (3 O)", "Bader_charge_e": -0.37}], "from_the_chosen_site_Å": 2.92, "film's_change": {"furthest_move": "O by 1.56 Å", "move_over_0.5_Å": "4 O and 1 In", "bonds_broken": "2 In–O and 3 Ga–O", "bonds_made": "3 In–O and 1 Ga–O"}, "atoms_within_3.5_Å_xyz": "H 0.00 0.00 0.00; Ga 0.12 -0.64 1.39; In -1.79 0.25 -1.72; O -2.50 -0.71 0.01; O 2.51 0.62 -0.47; Ga 2.24 -1.34 -0.43; O -0.13 1.46 -2.21; O 0.51 2.54 0.79; O 1.85 -1.42 1.39; O 0.91 -2.09 -1.47; O -0.16 0.60 2.78; O -0.86 -2.09 1.95; O -2.23 1.96 -0.46; Ga 2.28 1.96 0.78; In -0.40 3.20 -1.08", "H's_wavenumbers_cm⁻¹": [2013, 768, 640], "highest_filled_Kohn–Sham_level_with_over_8%_on_H,_where_near_or_over_the_valence_edge_eV": {"HISS": -3.31, "HSE06, relaxed": -2.39}, "formation_energy_eV": {"r²SCAN": 1.2, "HSE06": 1.1, "DD-PBE0": 0.74, "HISS": 0.57, "HSE06, relaxed": 1.06}, "of_which_the_images'_correction_in_r²SCAN_eV": 0.07, "to_add_for_a_free_energy_eV": {"for its H, against 0.05 bar of H₂": {"100 °C": 0.33}}}, {"charge": "−1", "searched_as": "a hydroxyl beside two trapped electrons", "starting_structures": "94, of which 69 gave electrons to the conduction band, 5 trapped their charge elsewhere in the film and 4 went to another place or bonding", "hydrogen_is": "a hydroxyl", "hydrogen": [{"nearest_O_Å": 0.985, "next_O_Å": 1.74, "between_those_O_Å": 2.67, "nearest_O's_metals": "In at 2.17 Å (6 O), In at 2.29 Å (5 O), In at 2.38 Å (6 O)", "Bader_charge_e": 0.6}], "trapped_electrons": {"of_the_highest_filled_level": "Ga with 3 O has 24% (and gains 0.71 e), In with 4 O has 14% (and gains 0.42 e)", "closest_of_those_metals": "Ga–In at 2.65 Å, against 3.15 in the perfect film"}, "from_the_chosen_site_Å": 1.46, "film's_change": {"furthest_move": "O by 1.49 Å", "move_over_0.5_Å": "3 O and 1 Ga", "bonds_broken": "1 In–O and 3 Ga–O", "bonds_made": "2 In–O and 1 Ga–O"}, "atoms_within_3.5_Å_xyz": "H 0.00 0.00 0.00; O -0.29 -0.18 -0.92; O -0.21 0.15 1.72; O 2.29 0.33 0.03; In -1.83 -1.48 0.16; Ga 1.57 0.69 1.70; In -1.74 1.36 -1.43; In 1.51 1.02 -1.91; O -2.85 0.43 0.26; O -0.99 2.82 0.05; O 1.65 -1.63 1.98; In -1.69 1.73 1.87; Ga -0.04 -1.50 2.86; O -0.89 -2.96 -0.95; In 1.03 -2.47 -1.98; Ga 1.86 -2.82 0.50; O -0.36 1.78 -2.94; O -1.70 -2.12 2.20", "H's_wavenumbers_cm⁻¹": [3323, 1087, 851], "trapped_electrons'_Kohn–Sham_level_eV": {"r²SCAN": -0.32, "HSE06": -0.86, "DD-PBE0": -1.58, "HISS": -1.39, "HSE06, relaxed": -0.95}, "formation_energy_eV": {"r²SCAN": 1.47, "HSE06": 1.28, "DD-PBE0": 0.94, "HISS": 0.95, "HSE06, relaxed": 1.23}, "of_which_the_images'_correction_in_r²SCAN_eV": 0.04, "to_add_for_a_free_energy_eV": {"for its H, against 0.05 bar of H₂": {"100 °C": 0.44}}, "relaxed_at_+1,_in_r²SCAN_at_the_lower_cutoff": {"over_the_form_given_at_+1_eV": 0.51, "film's_furthest_atom_from_its_first_place_Å": 1.1}}], "level_(+1/−1)_from_the_conduction_edge_eV": {"r²SCAN": 0.98, "HSE06": 0.89, "DD-PBE0": 0.55, "HISS": 0.51, "HSE06, relaxed": 0.86}, "that_level_with_each_form_at_−1_eV": {"searched as H⁻ on metal": {"r²SCAN": 0.98, "HSE06": 0.89, "DD-PBE0": 0.55, "HISS": 0.51, "HSE06, relaxed": 0.86}, "searched as a hydroxyl beside two trapped electrons": {"r²SCAN": 1.11, "HSE06": 0.97, "DD-PBE0": 0.64, "HISS": 0.7, "HSE06, relaxed": 0.94}}, "stable_charge_at_the_conduction_edge,_before_any_hop": {"r²SCAN": "+1", "HSE06": "+1", "DD-PBE0": "+1", "HISS": "+1", "HSE06, relaxed": "+1"}, "those_methods_agree_on_it": true, "notes": ["In the first form at −1, the film doesn't go back once the defect is undone, but in r²SCAN stays 0.12 eV over where it began.", "In the second form at −1, the film doesn't go back once the defect is undone, but in r²SCAN stays 0.21 eV over where it began."], "note_on_the_runs": "A run of rough relaxations has up to four, with the time of all and the steps of the longest.", "run_times": ["rough r²SCAN relaxations of a search, in our DFT code, 33 runs (180 to 181 atoms): 60 to 600 s each on 8 vCPUs (AMD EPYC).", "relaxations with a learned potential, and not DFT, 2 runs (181 atoms): 6 to 7 s each on one shared H100.", "r²SCAN relaxation and single point, in our DFT code, 6 runs (180 to 181 atoms): 166 to 494 s each on 8 vCPUs (AMD EPYC, AMD EPYC 9755).", "single points in HSE06, DD-PBE0, HISS, with the search for lower states, in our DFT code, 3 runs (180 to 181 atoms): 38 to 41 s each on one H200.", "HSE06 relaxation and single point, in our DFT code, 3 runs (180 to 181 atoms): 20 to 25 s each on one H200.", "r²SCAN force constants by finite differences, in our DFT code, 3 runs (181 atoms): 173 to 951 s each on 8 vCPUs (AMD EPYC, AMD EPYC 9755).", "the molecule H₂ in each method, in our DFT code (2 atoms): 61 s on one H200.", "rough r²SCAN relaxations of a search, in our DFT code, 26 runs (180 to 181 atoms): 282 to 3,212 s each on 4 vCPUs (AMD EPYC, AMD EPYC 9755, Intel Xeon).", "single points in HSE06, DD-PBE0, HISS, with the search for lower states, in our DFT code (181 atoms): 54 s on one H100.", "HSE06 relaxation and single point, in our DFT code (181 atoms): 24 s on one H100.", "single points in r²SCAN, HSE06, DD-PBE0, HISS, with the search for lower states, in our DFT code (180 atoms): 132 s on one H200.", "single points in HSE06, with the search for lower states, in our DFT code (180 atoms): 38 s on one H200."]}